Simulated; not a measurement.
{"formula": "Ca3AgGe3", "space_group": "Cmcm", "property": "relaxed structure and formation energy", "method": {"name": "r²SCAN", "program": "dft", "known_error": "On alloys and other crystals with few anions or none in our tests, it missed measured formation enthalpies by 0.05 eV per atom and volumes by 1.5% on average. Its competing phases and elements may have used any of our builds. Put on one zero, their energies agreed within 0.13 meV per atom in nine of ten, but about one magnetic run in fifty ended in another state."}, "notes": ["A learned potential took the relaxation's first steps, and DFT finished it. No distortion of lower symmetry was looked for, except any that an order of spins or orbitals brings, so the crystal may be unstable against one.", "The hull is built from a list of measured and predicted phases of these elements, in the same method. Most of those were relaxed by a learned potential and then loosely by DFT, which in a few left the potential's cell as it was.", "In our tests the cohesive energies of 22 transition metals missed by 0.4 eV per atom on average, and a compound carries its elements' errors in proportion.", "The states at the Fermi level are averaged over about 0.1 eV.", "A label such as Ca1 counts that element's sites, in the structure's order.", "The formation energy is relative to fcc Ca, fcc Ag and diamond Ge.", "Our list of phases has no other structure of this formula, so none was compared."], "structure": {"cell": {"a": 4.344, "b": 10.742, "c": 14.134}, "sites": [["Ca", "4c", 0, 0.015, 0.25], ["Ca", "8f", 0, 0.296, 0.1022], ["Ag", "4a", 0, 0, 0], ["Ge", "4c", 0, 0.7257, 0.25], ["Ge", "8f", 0, 0.4123, 0.5996]], "relaxed_in": "r²SCAN", "before_relaxation": {"source": "a calculated one from the Alexandria database", "space_group": "Cmcm", "cell": {"a": 4.374, "b": 10.815, "c": 14.204}, "sites": [["Ca", "4c", 0, 0.0143, 0.25], ["Ca", "8f", 0, 0.2953, 0.1024], ["Ag", "4a", 0, 0, 0], ["Ge", "4c", 0, 0.7263, 0.25], ["Ge", "8f", 0, 0.4133, 0.5991]]}}, "values": {"formation_energy_eV_per_atom": -0.619, "energy_above_hull_meV_per_atom": 41, "cohesive_energy_eV_per_atom": 3.58, "band_gap_eV": 0.0, "states_at_fermi_level_per_eV_per_atom": 0.15, "unenhanced_sommerfeld_coefficient_mJ_per_K2_per_mol_of_atoms": 0.36, "density_g_per_cm3": 4.49, "volume_Å3_per_atom": 23.56, "magnetic_order": "none", "dimensions_of_bonding": 3, "is_polar": false, "nearest_neighbours_Å": {"Ge–Ge": 2.59, "Ag–Ge": 2.75, "Ca–Ge": 3.11}, "neighbours": {"Ca1": "7 Ge (1 at 3.11 and 6 at 3.14 Å), 2 Ag at 3.54 Å and 6 Ca (2 at 3.67 and 4 at 3.82 Å)", "Ca2": "6 Ge (3 at 3.11, 2 at 3.12 and 1 at 3.13 Å), 3 Ag (2 at 3.41 and 1 at 3.49 Å) and 5 Ca (1 at 3.67, 2 at 3.75 and 2 at 3.82 Å)", "Ag": "4 Ge at 2.75 Å and 8 Ca (4 at 3.41, 2 at 3.49 and 2 at 3.54 Å)", "Ge1": "2 Ge at 2.59 Å (110° apart) and 7 Ca (5 at 3.11 and 2 at 3.14 Å)", "Ge2": "1 Ge at 2.59 Å, 2 Ag at 2.75 Å and 6 Ca at 3.11 to 3.14 Å"}, "lowest_mixture_of_other_formulas": [{"formula": "CaGe", "space_group": "Cmcm", "share_of_atoms": 0.571, "formation_energy_eV_per_atom": -0.757, "structure_is_from": "the Materials Project"}, {"formula": "CaAgGe", "space_group": "Pnma", "share_of_atoms": 0.429, "formation_energy_eV_per_atom": -0.531, "structure_is_from": "the Materials Project"}], "energy_above_that_mixture_meV_per_atom": 41}, "notes_on_the_results": {"notes": ["No moments survive from a start with parallel spins.", "Its electrons could fill whole bands, but these overlap the next by at least 1.38 eV."]}, "run_times": {"relaxation_and_ground_state": ["The learned potential PET-MAD, first guess at the structure, which DFT may not use (14 atoms): 14 s on 4 vCPUs (Intel Xeon).", "r²SCAN single point, 2 runs (14 atoms): 26 s (120 k-points, light settings) and 49 s (40 k-points, spin-polarised) on 4 vCPUs (Intel Xeon).", "r²SCAN single point, 2 runs (14 atoms): 15 s (120 k-points, spin-polarised, light settings) and 16 s (288 k-points) on 16 vCPUs (Intel Xeon).", "r²SCAN relaxation (14 atoms, 180 k-points, 5 steps): 22 s on 16 vCPUs (Intel Xeon).", "r²SCAN single point with band energies (14 atoms, 180 k-points, bands at 150 k-points): 36 s on 16 vCPUs (Intel Xeon).", "Together these used 30 vCPU-minutes."]}}